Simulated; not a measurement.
{"formula": "Rb2CaCeO4", "space_group": "P2/m", "property": "relaxed structure and formation energy", "method": {"name": "r²SCAN", "program": "dft", "known_error": "On oxides and halides in our tests, it missed measured formation enthalpies by 0.07 eV per atom and volumes by 1% on average. Its competing phases and elements may have used any of our builds. Put on one zero, their energies agreed within 0.13 meV per atom in nine of ten, but about one magnetic run in fifty ended in another state."}, "notes": ["A learned potential took the relaxation's first steps, and DFT finished it. No distortion of lower symmetry was looked for, except any that an order of spins or orbitals brings, so the crystal may be unstable against one.", "The hull is built from a list of measured and predicted phases of these elements, in the same method. Most of those were relaxed by a learned potential and then loosely by DFT, which in a few left the potential's cell as it was.", "A label such as Rb1 counts that element's sites, in the structure's order.", "The formation energy is relative to bcc Rb, fcc Ca, fcc Ce and O₂ molecules.", "Our list of phases has no other structure of this formula, so none was compared.", "The gap in r²SCAN is typically 20 to 30% too narrow, by our tests."], "values": {"formation_energy_eV_per_atom": -2.73, "energy_above_hull_meV_per_atom": 0, "cohesive_energy_eV_per_atom": 5.09, "band_gap_eV": 2.39, "gap_is_direct": false, "least_direct_gap_eV": 2.5, "density_g_per_cm3": 4.88, "volume_Å3_per_atom": 17.67, "magnetic_order": "none", "dimensions_of_bonding": 3, "is_polar": false, "nearest_neighbours_Å": {"Ce–O": 2.2, "Ca–O": 2.4, "Rb–O": 2.85}, "neighbours": {"Rb1": "6 O (4 at 2.95 and 2 at 3.02 Å) [RbO₆ octahedron, angles 75 to 105°]", "Rb2": "6 O (2 at 2.85 and 4 at 2.90 Å)", "Ca": "6 O (2 at 2.40 and 4 at 2.42 Å) [CaO₆ octahedron, angles 79 to 101°]", "Ce": "6 O (2 at 2.20 and 4 at 2.34 Å) [CeO₆ octahedron, angles 80 to 100°]", "O1": "1 Ce at 2.20 Å, 2 Ca at 2.42 Å and 3 Rb (2 at 2.90 and 1 at 3.02 Å)", "O2": "2 Ce at 2.34 Å, 1 Ca at 2.40 Å and 3 Rb (1 at 2.85 and 2 at 2.95 Å)"}, "shortest_distances_of_other_pairs_Å": {"Rb–Rb": 3.53, "Ca–Ce": 3.53, "Ca–Ca": 3.59, "Ce–Ce": 3.59, "Rb–Ca": 3.82, "Rb–Ce": 3.82}, "lowest_mixture_of_other_formulas": [{"formula": "Rb2CeO3", "space_group": "C2/m", "share_of_atoms": 0.75, "formation_energy_eV_per_atom": -2.564, "structure_is_from": "the Materials Project"}, {"formula": "CaO", "space_group": "Fm-3m", "share_of_atoms": 0.25, "formation_energy_eV_per_atom": -3.219, "structure_is_from": "the Materials Project"}], "energy_above_that_mixture_meV_per_atom": -3}, "structure": {"cell": {"a": 6.07, "b": 3.595, "c": 6.788, "beta": 107.36}, "sites": [["Rb", "1a", 0, 0, 0], ["Rb", "1e", 0.5, 0.5, 0], ["Ca", "1f", 0, 0.5, 0.5], ["Ce", "1g", 0.5, 0, 0.5], ["O", "2m", 0.2483, 0, 0.6757], ["O", "2n", 0.285, 0.5, 0.3197]], "relaxed_in": "r²SCAN", "before_relaxation": {"source": "a calculated one from the Alexandria database", "space_group": "P2/m", "cell": {"a": 6.131, "b": 3.628, "c": 6.837, "beta": 107.3}, "sites": [["Rb", "1a", 0, 0, 0], ["Rb", "1e", 0.5, 0.5, 0], ["Ca", "1f", 0, 0.5, 0.5], ["Ce", "1g", 0.5, 0, 0.5], ["O", "2m", 0.2491, 0, 0.6753], ["O", "2n", 0.2864, 0.5, 0.3207]]}}, "notes_on_the_results": {"notes": ["Through its 6 O, Ca shares edges with 2 Ca and 4 Ce. Through its 6 O, Ce shares edges with 4 Ca and 2 Ce. That count leaves out Rb.", "No moments survive from a start with parallel spins.", "The band gap is indirect, from the zone-boundary point k = (0.5, 0.5, −0.5) to the zone-boundary point k = (0, 0, 0.5). The least direct gap lies at Γ. Here k is in the reciprocal axes of the conventional cell."]}, "run_times": {"relaxation_and_ground_state": ["The learned potential PET-MAD, first guess at the structure, which DFT may not use (8 atoms): 12 s on 4 vCPUs (Intel Xeon).", "r²SCAN single point, 2 runs (8 atoms): 10 s (72 k-points, spin-polarised) and 16 s (270 k-points) on 4 vCPUs.", "r²SCAN relaxation (8 atoms, 72 k-points, 5 steps): 14 s on 4 vCPUs (AMD EPYC).", "r²SCAN single point with band energies, 3 runs (8 atoms, 72 k-points): from 7 s (bands at 11 k-points) to 16 s (bands at 44 k-points) on 4 vCPUs, summing to 38 s.", "Together these used 6.0 vCPU-minutes."]}}